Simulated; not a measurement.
{"formula": "Ta4NbRh", "space_group": "Cmmm", "property": "phonon-limited electrical resistivity", "method": {"name": "Harmonic phonons and their coupling to the electrons by linear response in PBEsol, with spin–orbit coupling, and then the Boltzmann equation, whose result our own script scales to the converged plasma energy", "program": "dft", "known_error": "In our tests on 16 heavy metals it gave 0.6 to 1.3 times the measured resistivities, and typically 0.85 times."}, "notes": ["Ta and Nb are ordered here on sites with like surroundings, over which a real sample may mix them at random. The resistivity is the ordered model's. Scattering by disorder is left out, and can far outweigh the phonons', so the disordered alloy's may be many times higher.", "The mesh of phonons stands for a supercell 14 Å wide. The electrons' smearing of 0.4 eV, with which the phonons were calculated, can hide a weak charge-density wave. For the sums over the Fermi surface, the phonons and their coupling were interpolated onto a much denser mesh.", "The resistivity that is given without an axis is the inverse of the conductivity's mean over directions, the mean free path is a mean too, and the plasma energy a root mean square.", "In our tests on 19 superconductors, which were without spin–orbit coupling, λ in PBEsol missed the value inferred from experiment by a factor of 1.4 on average.", "It's in PBEsol since we don't run r²SCAN's linear response with spin–orbit coupling."], "caution": "Some of these results are doubtful; see the notes after them.", "values": {"resistivity_300K_microohm_cm": 13, "resistivity_by_axis_300K_microohm_cm": {"a": 10, "b": 22, "c": 11}, "resistivity_rise_300K_percent_per_K": 0.36, "resistivity_77K_microohm_cm": 1.9, "resistivity_of_8nm_wire_along_best_of_three_axes_300K_microohm_cm": 18, "current_weighted_mean_free_path_300K_nm": 10, "drude_lifetime_300K_fs": 16, "electronic_thermal_conductivity_by_wiedemann_franz_300K_W_per_m_K": 57, "plasma_energy_eV": 4.9, "plasma_energy_by_axis_eV": {"a": 5.4, "b": 3.8, "c": 5.2}, "root_mean_square_fermi_speed_1e6_m_per_s": 0.54, "states_of_both_spins_at_fermi_level_per_eV_per_atom": 0.52, "electron_phonon_coupling_lambda": 0.26, "transport_electron_phonon_coupling": 0.26, "phonon_energy_below_which_half_of_the_transport_coupling_lies_meV": 18, "phonon_energy_below_which_half_of_the_resistivity_at_77K_lies_meV": 17}, "structure": {"cell": {"a": 4.555, "b": 9.889, "c": 4.564}, "sites": [["Ta", "4i", 0, 0.3353, 0], ["Ta", "4j", 0, 0.1622, 0.5], ["Nb", "2a", 0, 0, 0], ["Rh", "2c", 0.5, 0, 0.5]], "relaxed_in": "r²SCAN", "starting_structure": "a calculated one from the Alexandria database"}, "ground_state": {"method": "r²SCAN", "program": "dft", "energy_above_hull_meV_per_atom": 9, "magnetic_order": "none"}, "notes_on_the_results": {"notes": ["The values aren't for the structure given, but for the one to which it relaxes again in PBEsol without spin–orbit coupling, where its volume is 1.9% smaller.", "In μΩ cm, the resistivity is 1207 times the transport coupling, λ_tr, over the square of the plasma energy in eV, times 0.96 for how fully 300 K excites the phonons, and times 1.00 for the rest: the current favours the states that scatter least, and the bands change within kT of the Fermi level. The rise with temperature and the value at 77 K are by Ziman's formula, which at 77 K lay 10 to 80% above the full Boltzmann equation in our tests.", "The wire is a square one along a, the best of three directions at right angles, whose walls scatter every electron diffusely. Wires in other directions may differ: in our two tests on cubic metals, they gave up to 7% more in NiAl, and about twice as much in ReO₃.", "The mean free path isn't scaled to the converged plasma energy, and its convergence with the mesh for the Fermi surface wasn't checked. With an eighth of the points on the mesh for the Fermi surface, the resistivity comes out within 1%, and the wire's differs by under 1%. The full mesh's density of states is within 3% of the converged one. The phonons' own mesh wasn't refined. The phonons were calculated directly at none of the wavevectors that would double the primitive cell, so an instability there could be missed."]}, "run_times": {"this_property": ["PBEsol single point, 2 runs (6 atoms): 5 s (96 k-points) and 16 s (900 k-points) on 4 vCPUs (Intel Xeon).", "PBEsol relaxation (6 atoms, 420 k-points, 6 steps): 16 s on 4 vCPUs (Intel Xeon).", "PBEsol+SOC DFPT electron–phonon coupling with its ground state, Boltzmann resistivity and Eliashberg equations (6 atoms, 6×6×6 k-mesh, 3×3×3 q-mesh, 18×18×18 fine k- and q-mesh): 37 min on 60 vCPUs (Intel Xeon).", "Together these used 37 vCPU-hours."]}}